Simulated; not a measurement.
{"formula": "MnFeB2", "space_group": "P2_1/m", "property": "surface energy and work function", "of": {"face": "(0 0 1)", "terminations": ["Mn, with B at 0.79 Å beneath it as cut", "Fe, with B at 0.77 Å beneath it as cut"]}, "method": {"name": "r²SCAN on a slab", "program": "dft", "known_error": "In our r²SCAN tests on four faces of Fe and Ni, work functions were 0.25 to 1.0 eV too low, and Fe's mean surface energy matched measurement; other magnets' are untested."}, "notes": ["The slab was started in the crystal's magnetic order, and no other was tried at the face.", "The surface stress is rough: in our test on one face of a metal, it went from 0.8 to 1.9 N/m with the mesh and the thickness.", "The moments are sizes, for each element's outermost atoms, however deep those lie. Each is within a sphere whose radius is about 0.4 of its atom's shortest bond, so a change in that bond at the face changes the value by that alone.", "The slab's two sides differ, so its energy and stress are their means, and any pair of numbers is in the order of the terminations.", "The slab is bare and stoichiometric. A learned potential (PET-OMat) chose its cut and starting positions, from which r²SCAN relaxed it, with its middle held. A reconstruction may have been missed, and no other thickness was tried.", "The remaining notes are on the crystal's structure and ground state.", "r²SCAN puts the magnetic metals Cr, Fe and Co too low in energy beside many of their compounds, so one that has been made can seem unstable, most of all where that element is among its competing phases.", "r²SCAN can give a metal moments that are too large, or that the real one lacks, and can choose the wrong order."], "values": {"mean_surface_energy_J_per_m2": 2.94, "work_function_eV": [3.37, 3.8], "mean_tensile_surface_stress_averaged_over_directions_N_per_m": 0.2, "outer_atoms_move_out_from_slab_middle_A": [{"Mn": -0.16}, {"Fe": -0.26}], "moment_within_spheres_of_topmost_atoms_μB": [{"Mn": 3.04, "Fe": 2.06}, {"Mn": 2.23, "Fe": 2.33}], "their_moment_within_spheres_in_the_crystal_μB": [{"Mn": 2.16, "Fe": 2.17}, {"Mn": 2.16, "Fe": 2.17}]}, "structure": {"cell": {"a": 4.085, "b": 2.934, "c": 5.503, "beta": 90.26}, "sites": [["Mn", "2e", 0.1216, 0.25, 0.1769], ["Fe", "2e", 0.3787, 0.25, 0.6762], ["B", "2e", 0.618, 0.25, 0.0342], ["B", "2e", 0.8859, 0.25, 0.5354]], "relaxed_in": "r²SCAN", "starting_structure": "a calculated one from the Open Quantum Materials Database", "slab": {"atoms": 16, "thickness_A": 11.0, "surface_cell": {"a": 2.93, "b": 4.09, "gamma": 90.0}}}, "ground_state": {"method": "r²SCAN", "program": "dft", "energy_above_hull_meV_per_atom": 23, "magnetic_order": "ferromagnetic"}, "notes_on_the_results": {"notes": ["The cut breaks 50.1 Mn–Fe (2.64 to 2.95 Å), 25.0 Fe–B (2.17 to 2.19 Å) and 25.0 Mn–B (2.16 to 2.20 Å) bonds per nm², for the two new faces together.", "The remaining notes are on the crystal's structure and ground state.", "The crystal lies 23 meV per atom above another structure of this formula, one from our own calculations in space group Amm2."]}, "run_times": {"this_property": ["The learned potential PET-OMat, first guess at the structure, which DFT may not use (8 atoms): 9 s on 4 vCPUs (AMD EPYC).", "The learned potential PET-OMat, screening and relaxations of candidate slabs, 3 runs (at most 96 atoms): from 36 s (1 face) to 2.5 min (15 faces) on 16 vCPUs (AMD EPYC), summing to 3.9 min.", "r²SCAN relaxation in a fixed cell, 4 runs (spin-polarised, cell with vacuum): from 27 s (24 atoms, 91 k-points, 5 steps) to 1.7 min (48 atoms, 45 k-points, 5 steps) on 16 vCPUs, summing to 3.6 min.", "r²SCAN single point, 7 runs (spin-polarised): from 21 s (8 atoms, 3,040 k-points) to 9.0 min (48 atoms, 98 k-points, cell with vacuum) on 16 vCPUs, summing to 12 min.", "Together these used 5.3 vCPU-hours.", "These runs were for 4 cuts of its faces together."]}}